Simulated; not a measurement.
{"formula": "InSbSe4", "space_group": "P2/m", "property": "Bader charges", "method": {"name": "r²SCAN+rVV10, with Bader's analysis of the density", "program": "our DFT code", "known_error": "In our tests on over 100 crystals, our DFT code's and VASP's mean charges of an element differed by 0.01 e in the median, and by about 0.3 e at most, in perchlorates, where our DFT code's match a calculation with all the electrons."}, "notes": ["Sites are numbered by element in the order of the structure's list, and are given only where an element's atoms differ by 0.05 e or more.", "A Bader charge is not an oxidation state: in a salt it's usually smaller, and in an alloy it also counts how the atoms share the space.", "Our own script averages the atoms' charges, and gives any maximum of the density on a bond between two like atoms of a non-metal or metalloid to those atoms.", "Electrons between the atoms, as in an electride, count as an atom's unless the density has a maximum there.", "The values leave out spin–orbit coupling."], "values": {"mean_charges_e": {"In": 1.22, "Sb": 1.24, "Se": -0.61}, "charges_of_unlike_sites_e": {"Se1": -0.58, "Se2": -0.65}, "mean_basin_volumes_Å3": {"In": 16.4, "Sb": 18.3, "Se": 30.3}}, "structure": {"cell": {"a": 6.118, "b": 3.83, "c": 6.658, "beta": 90.67}, "sites": [["In", "1a", 0, 0, 0], ["Sb", "1f", 0, 0.5, 0.5], ["Se", "2m", 0.2609, 0, 0.6635], ["Se", "2n", 0.2572, 0.5, 0.1775]], "relaxed_in": "r²SCAN+rVV10", "starting_structure": "a calculated one from the Alexandria database"}, "ground_state": {"method": "r²SCAN+rVV10", "program": "our DFT code", "energy_above_hull_meV_per_atom": 67, "magnetic_order": "none"}, "run_times": {"this_property": ["Our DFT code, r²SCAN+rVV10 single point with Bader charges (6 atoms, 560 k-points): 10 s on 16 vCPUs (AMD EPYC)."]}}